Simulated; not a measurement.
{"formula": "YNi2B2C", "space_group": "I4/mmm", "property": "the elastic constants, and the bulk, shear and Young's moduli", "method": {"name": "small strains, starting from the crystal as relaxed in RPBE", "program": "our DFT code", "run_in": "RPBE", "as_run": ["Our DFT code strained the relaxed crystal, in RPBE."], "in_general": "The cell is strained slightly along each independent direction, its atoms are relaxed, and the elastic constants are read from the stresses, in the ground state's own method and magnetic order. The moduli are Hill's means for a dense polycrystal at 0 K. They say how a perfect crystal gives at first, and nothing of when it yields or breaks. Our DFT code, VASP or ABINIT gives the forces and stresses, and our own scripts fit the constants to them. Outside our DFT code they also relax the atoms, and they correct VASP's stress for its cutoff."}, "notes": ["Our DFT code strained the relaxed crystal, in RPBE."], "values": {"bulk_modulus_in_GPa": 172, "shear_modulus_in_GPa": 72, "Young's_modulus_in_GPa": 189}, "structure": {"cell": {"a": 3.566, "c": 10.517}, "sites": [["Y", "2a", 0, 0, 0], ["Ni", "4d", 0, 0.5, 0.25], ["B", "4e", 0, 0, 0.3572], ["C", "2b", 0, 0, 0.5]], "relaxed_in": "RPBE", "starting_structure": "a calculated one from the Materials Project"}, "notes_on_the_results": {"notes": ["Elastic constants in GPa (atoms relaxed under strains of about 2%, x along a and y in the plane of a and b): C₁₁ = 263, C₁₂ = 126, C₁₃ = 128, C₃₃ = 256, C₄₄ = 58.8, C₆₆ = 120.", "A polycrystal, by Hill's mean: bulk modulus 172 GPa, shear modulus 71.7 GPa, Young's modulus 189 GPa, Poisson's ratio 0.32."]}, "run_times": {"this_calculation": ["Our DFT code, RPBE relaxation in a fixed cell for the elastic constants, 4 runs (6 atoms, 19×19×19 k-mesh, 4 steps): 29 to 76 s each on 16 vCPUs, summing to 3.8 min."]}}